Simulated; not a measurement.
{"subject": "Segregation of O to the coincidence interface of Cu(111) with Al-terminated wurtzite AlN(0001)", "series": ["Guests at the coincidence interface of Cu(111) with Al-terminated wurtzite AlN(0001), in which the guest changes", "O at the interfaces of Cu (fcc), in which the other material or the faces that meet changes"], "method": "Plane-wave PAW r²SCAN, at a cutoff of 540 eV, with no spin–orbit coupling, zero-point energy or entropy. The periodic cell has 163 sites and one guest for every 0.72 nm² of the interface, 9.1 Å from its images. Its size is fixed, and its second interface, whose atoms are held, is 14.5 Å away across the Cu. The learned potential PET-MAD proposed forms at the interface from 68 starts, and from more in a second search. r²SCAN relaxed 8 of those forms, mostly the likeliest to be lowest. The perfect crystal, in a cell of 108 sites, was searched likewise. The starts had the guest both on sites and in holes, and an atom that it replaces goes to the perfect crystal. A guest beside a vacancy wasn't tried, and a large one may lie lower there. Nor was it tried on the sites of the AlN or inside that, where it may lie lower. Relaxations ran to 0.015 eV/Å, looser than the program's default, on 6 k-points with a Gaussian smearing of 0.25 eV. Each energy is a single point on 34 k-points, at a smearing of 0.15 eV, with a search for lower electronic states, extrapolated to no smearing. In those the program solves a few k-points and interpolates to the rest, which isn't its default, and the search's trials take a coarser mesh. The other cells' meshes are about as dense. The other methods are such single points on r²SCAN's lowest structures, scaled to their own volume of Cu: PBEsol (510 eV, lengths × 0.9964) and RPBE (510 eV, lengths × 1.0269). Neighbours are an element's atoms up to 1.25 times as far as its nearest. A segregation energy is a form's energy less that of the guest's lowest form in the perfect crystal, so a negative one means that the interface binds it. Whether the guest would dissolve or precipitate isn't tested.", "known_errors": "In our tests on 6 cases at interfaces, twice the area moved the lowest segregation energy by 0.04 eV on average (8% of the mean size, and at most 0.11 eV), and the change in the work of separation by 0.07 eV on average (8% of the mean size, and at most 0.18 eV). Harder searches on other potentials found a form over 0.05 eV lower, in the bulk or at the interface, in none of 20 random cases, and on the faces in 4 of 20. None of those tests had a compound wire or SiO2. ", "lab_check": "Too few measurements could be compared to pass or fail our segregation energies at interfaces. Against the only one, a loosely measured enthalpy at Al's interface with Al₂O₃, r²SCAN bound the guest too weakly, by 57% of the measured size.", "clean_interface": {"method": "r²SCAN", "surface_cells_of_wire_and_partner": [13, 9], "angle_between_their_shortest_lattice_vectors_deg": 13.9, "wire_strain_percent": 0, "partner_principal_strains_percent": [-2.2, -2.2], "wire_thickness_A": 14.5, "partner_thickness_A": 10.4, "wire_atoms_in_a_full_layer": 13, "wire_atoms_added_at_the_interface": 0, "wires_outer_layers": [{"atoms": 13, "spacing_from_the_partners_first_layer_A": 2.35}], "pairs_across_the_interface": {"Cu-Al": {"shortest_A": 2.49, "within_3.04_A": {"pairs_per_nm2": 26.4, "mean_A": 2.69}}, "Cu-N": {"shortest_A": 2.97}}, "work_of_separation_J_m2": 3.15, "work_of_parting_one_layer_within_the_wire_J_m2": 2.78, "found_by": "learned potentials' searches over translations and the number of the wire's atoms, with the lowest forms relaxed in r²SCAN. The orientation and termination were chosen, and the interface was kept sharp."}, "in_the_perfect_crystal": [{"form": "interstitial", "r²SCAN": {"nearest_site_of_the_clean_cell_A": 1.79, "guest_to_neighbours_A": {"Cu": [1.96, 1.96, 1.96, 1.96, 1.97, 1.97]}, "guest_Voronoi_volume_A3": 7.6, "largest_move_of_the_host_A": 0.18, "guest_Bader_charge_e": -1.17}}, {"form": "in place of Cu", "r²SCAN": {"site_without_the_guest": {"neighbours": "12 Cu at a mean 2.53 Å", "Voronoi_volume_A3": 11.4}, "guest_off_that_site_A": 0.98, "guest_to_neighbours_A": {"Cu": [2.0, 2.0, 2.0, 2.01]}, "guest_Voronoi_volume_A3": 10.8, "largest_move_of_the_host_A": 0.07, "guest_Bader_charge_e": -1.06, "above_the_lowest_eV": 0.28}}], "at_the_interface": [{"form": "interstitial, 0.3 Å from the plane", "such_places_per_nm2": 1.39, "r²SCAN": {"nearest_site_of_the_clean_cell_A": 1.49, "guest_to_neighbours_A": {"Al": [1.73], "Cu": [1.9, 1.9, 1.91]}, "guest_Voronoi_volume_A3": 9.9, "largest_move_of_the_host_A": 0.24, "guest_Bader_charge_e": -1.37, "segregation_energy_eV": -2.73}}, {"form": "interstitial, 0.3 Å from the plane", "such_places_per_nm2": 4.17, "r²SCAN": {"nearest_site_of_the_clean_cell_A": 1.43, "guest_to_neighbours_A": {"Al": [1.74], "Cu": [1.87, 1.92, 1.95]}, "guest_Voronoi_volume_A3": 9.8, "largest_move_of_the_host_A": 0.51, "guest_Bader_charge_e": -1.37, "segregation_energy_eV": -2.54}}, {"form": "interstitial, 0.3 Å from the plane", "such_places_per_nm2": 4.17, "r²SCAN": {"nearest_site_of_the_clean_cell_A": 1.47, "guest_to_neighbours_A": {"Al": [1.74], "Cu": [1.87, 1.92, 1.95]}, "guest_Voronoi_volume_A3": 9.8, "largest_move_of_the_host_A": 0.45, "guest_Bader_charge_e": -1.37, "segregation_energy_eV": -2.53}}, {"form": "interstitial, on the plane", "such_places_per_nm2": 4.17, "r²SCAN": {"nearest_site_of_the_clean_cell_A": 1.74, "guest_to_neighbours_A": {"Al": [1.95, 2.01, 2.22], "Cu": [2.01, 2.09, 2.09], "N": [2.51, 2.62, 2.66]}, "guest_Voronoi_volume_A3": 9.0, "largest_move_of_the_host_A": 0.29, "guest_Bader_charge_e": -1.52, "segregation_energy_eV": -2.48}}, {"form": "interstitial, 0.3 Å from the plane", "such_places_per_nm2": 4.17, "r²SCAN": {"nearest_site_of_the_clean_cell_A": 1.56, "guest_to_neighbours_A": {"Al": [1.75], "Cu": [1.88, 1.93, 1.98]}, "guest_Voronoi_volume_A3": 9.8, "largest_move_of_the_host_A": 0.32, "guest_Bader_charge_e": -1.38, "segregation_energy_eV": -2.31}}, {"form": "interstitial, 0.3 Å from the plane", "such_places_per_nm2": 4.17, "r²SCAN": {"nearest_site_of_the_clean_cell_A": 1.53, "guest_to_neighbours_A": {"Al": [1.74], "Cu": [1.88, 1.91, 2.02]}, "guest_Voronoi_volume_A3": 9.9, "largest_move_of_the_host_A": 0.37, "guest_Bader_charge_e": -1.38, "segregation_energy_eV": -2.27}}], "lowest_form": {"segregation_energy_eV": {"r²SCAN": -2.73, "PBEsol": -2.51, "RPBE": -2.56}, "agreement": "The methods agree on the sign. In r²SCAN, PBEsol and RPBE the interface binds the guest. They span 0.22 eV, or 8% of the largest."}, "structure": {"about": "The lowest form at the interface, relaxed in r²SCAN, in Å, from the guest outwards. The interface is normal to z.", "cell": [[8.849, 2.19, 0.0], [-6.321, 6.569, 0.0], [0.0, 0.0, 24.834]], "atoms": "O 0.00 0.00 0.00; Al 0.00 0.01 1.73; Cu 1.43 0.84 -0.94; Cu -1.44 0.81 -0.94; Cu 0.01 -1.66 -0.94; N -1.29 -1.22 2.20; N 1.72 -0.50 2.20; N -0.41 1.75 2.19; Cu -0.04 2.94 -0.91; Cu 2.56 -1.45 -0.91; Cu -2.54 -1.51 -0.91; Cu -0.01 1.45 -2.99; Cu 1.26 -0.73 -2.98; Cu -1.26 -0.74 -2.98; Al -0.84 -2.89 1.52; Al -2.09 2.20 1.52; Al 2.94 0.73 1.52; Al -2.97 -0.73 1.51; Al 2.13 -2.20 1.51; Al 0.85 2.96 1.51; Cu 2.54 2.95 -0.79; Cu 1.29 -3.68 -0.80; Cu -3.83 0.71 -0.79; Cu 3.85 0.72 -0.87; Cu -2.56 2.97 -0.87; Cu -1.30 -3.71 -0.87; N 0.85 -3.39 2.16; N -3.36 0.98 2.16; N 2.53 2.44 2.16; Cu 2.56 1.47 -2.97; Cu -2.55 1.48 -2.97; Cu -0.01 -2.95 -2.96; Al -1.28 -1.22 4.09; Al 1.71 -0.49 4.09; Al -0.42 1.74 4.09; N 0.01 0.01 4.66; Cu 1.26 3.61 -2.95; Cu 2.50 -2.91 -2.96; Cu -3.77 -0.72 -2.96; Cu -1.28 3.64 -2.99; Cu 3.79 -0.72 -2.99; Cu -2.52 -2.93 -2.99; Cu 0.00 0.00 -5.03; N 4.63 0.25 2.17; N 3.81 -2.68 2.17; Cu 5.05 -1.47 -0.96; Al 0.85 -3.39 4.06; Al -3.37 0.98 4.06; Al 2.53 2.45 4.06; Al -5.05 1.47 1.49; Al 5.06 -1.45 1.54; N -0.83 -2.91 4.69; N -2.11 2.20 4.69; N -2.95 -0.71 4.69; N 2.11 -2.19 4.69; N 2.95 0.75 4.69; N 0.86 2.94 4.69; Cu 1.27 2.19 -5.02; Cu -2.53 0.01 -5.02; Cu 1.26 -2.19 -5.02; Cu -1.26 -2.19 -5.03; Cu 2.53 0.00 -5.03; Cu -1.27 2.19 -5.03; Cu -5.06 1.46 -2.93; Al 3.80 -2.67 4.08; Al 4.64 0.26 4.08; Al 0.01 0.01 6.57; Cu -3.80 2.19 -5.01; Cu 3.78 -2.19 -5.03; N -5.05 1.47 4.67; N 5.06 -1.45 4.68; Cu -5.05 0.00 -5.01; Cu 5.06 0.01 -5.03; Cu 0.00 -1.46 -7.08; Cu -1.26 0.73 -7.08; Cu 1.27 0.73 -7.08; Al -0.83 -2.91 6.59; Al -2.94 -0.71 6.59; Al 2.11 -2.18 6.59; Al -2.10 2.20 6.59; Al 2.96 0.75 6.59; Al 0.85 2.93 6.59; N 6.75 -1.92 2.17; N -1.25 -1.20 7.19; N 1.69 -0.47 7.19; N -0.42 1.71 7.19; Cu -2.52 -1.46 -7.08; Cu 2.53 -1.46 -7.08; Cu 0.00 2.92 -7.08; N 0.85 -3.40 7.20; N -3.37 0.99 7.20; N 2.54 2.45 7.20; Cu 1.27 -3.65 -7.07; Cu -3.79 0.73 -7.07; Cu 2.53 2.92 -7.07; Cu -1.26 -3.65 -7.08; Cu -2.53 2.92 -7.08; Cu 3.80 0.73 -7.08; Al 6.75 -1.93 4.08; Cu -6.32 2.18 -5.00; Cu 6.32 -2.20 -5.03; Al -5.05 1.47 6.57; Al 5.06 -1.45 6.58; N 3.80 -2.67 7.18; N 4.64 0.26 7.18; Cu 5.06 -1.46 -7.08; Cu -1.26 -0.72 -9.13; Cu 1.27 -0.73 -9.13; Cu 0.01 1.47 -9.14; Al -1.26 -1.21 9.10; Al 1.69 -0.47 9.10; Al -0.42 1.72 9.10; Cu 0.00 -2.91 -9.13; Cu -2.51 1.47 -9.13; Cu 2.53 1.45 -9.13; Al 0.85 -3.40 9.10; Al -3.37 0.99 9.10; Al 2.54 2.45 9.10; N 0.01 0.01 9.77; Cu -3.78 -0.73 -9.13; Cu 2.53 -2.91 -9.13; Cu 1.27 3.65 -9.13; Cu -2.53 -2.91 -9.15; Cu -1.26 3.66 -9.15; Cu 3.80 -0.73 -9.15; N 6.75 -1.93 7.18; N -2.94 -0.72 9.68; N 2.11 -2.18 9.68; N -0.84 -2.91 9.69; N 0.85 2.93 9.68; N -2.10 2.21 9.69; N 2.96 0.74 9.69; Al 3.80 -2.66 9.08; Al 4.65 0.25 9.08; Cu -5.05 1.47 -9.12; N 5.06 -1.45 9.61; N -5.05 1.47 9.79; Cu 0.01 0.01 -11.19; Al 6.75 -1.94 9.08; Cu -2.52 0.03 -11.19; Cu 1.25 -2.19 -11.19; Cu 1.29 2.19 -11.20; Cu -1.29 -2.14 -11.21; Cu -1.21 2.21 -11.21; Cu 2.52 -0.03 -11.21; Cu 0.02 -1.41 11.58; Cu -1.23 0.71 11.58; Cu 1.23 0.73 11.58; Cu -2.64 -1.36 11.57; Cu 2.52 -1.59 11.57; Cu 0.14 2.99 11.57; Cu -3.76 2.20 -11.16; Cu 3.81 -2.20 -11.24; Cu -1.19 -3.49 11.59; Cu -2.42 2.80 11.59; Cu 3.64 0.72 11.59; Cu -5.06 -0.01 -11.16; Cu 1.33 -3.69 11.66; Cu -3.86 0.72 11.66; Cu 2.55 3.01 11.66; Cu 5.04 0.01 -11.24; Cu 5.06 -1.45 11.57; Cu -6.33 2.22 -11.16; Cu 6.34 -2.16 -11.24"}, "run_times": ["relaxations with the learned potential PET-MAD, which propose the guest's sites, 2 runs (108 to 163 atoms): 90 to 337 s each on 16 vCPUs (AMD EPYC).", "r²SCAN relaxation, 4 runs (108 to 109 atoms): 102 to 119 s each on 8 vCPUs (AMD EPYC).", "r²SCAN single point, with a search for lower electronic states, in the DFT code, 3 runs (108 to 109 atoms): 39 to 44 s each on one H200.", "PBEsol stresses of the perfect crystal, for its lattice, in the DFT code (1 atoms): 4 s on 16 vCPUs (AMD EPYC).", "PBEsol single point, with a search for lower electronic states, in the DFT code, 2 runs (108 to 109 atoms): 24 to 27 s each on one H200.", "RPBE stresses of the perfect crystal, for its lattice, in the DFT code (1 atoms): 5 s on 16 vCPUs (AMD EPYC).", "RPBE single point, with a search for lower electronic states, in the DFT code, 2 runs (108 to 109 atoms): 30 s each on one H200.", "r²SCAN relaxation, 9 runs (163 to 164 atoms): 137 to 1,123 s each on 16 vCPUs (AMD EPYC, Intel Xeon).", "r²SCAN single point, with a search for lower electronic states, in the DFT code, 6 runs (163 to 164 atoms): 928 to 2,294 s each on 16 vCPUs (AMD EPYC, Intel Xeon).", "r²SCAN relaxation, 2 runs (163 to 164 atoms): 17 to 18 s each on one H100.", "r²SCAN single point, with a search for lower electronic states, in the DFT code (164 atoms): 53 s on one H100.", "PBEsol single point, with a search for lower electronic states, in the DFT code, 2 runs (163 to 164 atoms): 32 to 37 s each on one H100.", "RPBE single point, with a search for lower electronic states, in the DFT code, 2 runs (163 to 164 atoms): 30 to 35 s each on one H100."]}